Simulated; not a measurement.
{"subject": "rutile GeO₂ with Mo on 2.08% of the Ge sites (7.5×10²⁰ cm⁻³)", "series": ["Dopants on 2.08% of the Ge sites of rutile GeO₂ (7.5×10²⁰ cm⁻³)", "Mo on Ge in rutile GeO₂"], "host": {"name": "rutile GeO₂", "space_group": "P4_2/mnm", "conventional_vectors_ang": {"a": [4.412, 0.0, 0.0], "b": [0.0, 4.412, 0.0], "c": [0.0, 0.0, 2.87]}, "about": "Its lattice was relaxed beforehand in our DFT code, with r²SCAN.", "conduction_edge_at": "Γ", "valence_edge_at": "Γ"}, "cell": {"about": "One neutral dopant in a periodic cell with the undoped lattice, so the dopants form an ordered array, all of them substitutional, with no pairs, clusters or compensating defects. It doesn't show whether so much can be dissolved, or how much of it would be active in a real sample. In particular, one neutral dopant can't form a negative DX centre by taking another's electron.", "formula": "Ge47O96Mo", "nearest_dopants_apart_ang": 12.3, "vectors_ang": [[8.823, 0.0, 8.61], [0.0, 8.823, 8.61], [0.0, -8.823, 8.61]]}, "structure": {"method": "r²SCAN in VASP 6.6.1 (our patched build), on a k-mesh of 3×3×3, through Γ, with our own optimiser. PBEsol first relaxed 6 starts with no symmetry in a cell of 72 atoms: the dopant on its site, with its neighbours moved out or in, with a bond broken in either of two ways, and shaken. r²SCAN then relaxed the lowest few there, each with the symmetry that it nearly had, and the best once more with no symmetry and a bond stretched. That search was repeated in a cell of 48 atoms, where free electrons cost more, and its best form, if new, was tried too. The lowest, and up to five others that might be lower at this concentration, were then relaxed in this cell. A form with less symmetry is taken only if it's lower by about 0.03 eV. In r²SCAN, a dopant whose valence differs from the replaced atom's began with a moment, and unless one is given lost it, or was lower without it. A hybrid's own relaxation, which wasn't run, might trap a carrier that this leaves free.", "known_error": "The search can miss a lower form for a dopant with two or more spare electrons. ", "site": "Ge site, beside 6 O", "point_group": "mmm", "keeps_the_site's_symmetry": true, "dopant's_move_ang": 0.0, "bonds_ang": ["O 1.968", "O 1.968", "O 1.994", "O 1.994", "O 1.994", "O 1.994"], "moment_bohr_magnetons": 2.0, "the_replaced_atom's_bonds_ang": ["O 1.878", "O 1.878", "O 1.878", "O 1.878", "O 1.908", "O 1.908"], "atoms_near_the_dopant_ang": ["Mo 0.000 0.000 0.000", "O 1.392 1.392 0.000", "O -1.392 -1.392 0.000", "O 0.889 -0.889 -1.547", "O 0.889 -0.889 1.547", "O -0.889 0.889 -1.547", "O -0.889 0.889 1.547", "Ge 0.000 0.000 2.922", "Ge 0.000 0.000 -2.922", "O 1.341 -3.047 0.000", "O 3.047 -1.341 0.000", "O -3.047 1.342 0.000", "O -1.341 3.047 0.000", "Ge 2.216 -2.216 -1.452", "Ge 2.216 -2.216 1.452", "Ge -2.216 2.216 -1.452", "Ge -2.216 2.216 1.452", "O 1.356 1.356 2.877", "O 1.356 1.356 -2.877", "O -1.356 -1.356 2.877", "O -1.356 -1.356 -2.877", "Ge 2.230 2.230 1.449", "Ge 2.230 2.230 -1.449", "Ge -2.230 -2.230 1.449", "Ge -2.230 -2.230 -1.449", "O 0.857 3.552 1.437", "O 3.552 0.857 1.437", "O 0.857 3.552 -1.437", "O 3.552 0.857 -1.437", "O -3.552 -0.857 1.437", "O -0.857 -3.552 1.437", "O -3.552 -0.857 -1.437", "O -0.857 -3.552 -1.437"]}, "lattice_strain": {"method": "r²SCAN in VASP 6.6.1 (our patched build): the doped cell's stress, less the undoped cell's and corrected for the plane waves' cutoff and the forces left on its atoms, over the host's stiffness. This is the strain that would free the cell, to first order, averaged over the dopant's orientations. It includes the free carriers' own effect. The bands below are at the undoped lattice, and the gap's further change is the undoped host's under this strain, in r²SCAN.", "known_error": "Against measured lattices, for 17 dopants in Si, Ge, diamond, GaAs, GaSb and two oxides, the median error in the strain over the dopants' density was 0.25 Å³, or 9%, with every sign right, which passed our check. In those oxides, Nb's in SrTiO₃ was 1% too large, and Sn's in In₂O₃ 37% too small. It has no layered host.", "mean_linear_strain_percent": 0.17, "by_axis_percent": {"across c": 0.126, "along c": 0.258}, "linear_strain_over_the_dopants'_density_ang3": 2.28, "gap's_further_change_eV": -0.076}, "bands": {"method": "Each method is a self-consistent run in VASP 6.6.1 (our patched build) on the structure above, with a Gaussian smearing of 0.08 eV and no spin–orbit coupling. Our own script unfolds its orbitals by projecting them on the host's Bloch states. A doped cell's band edge is where most of the weight of the host's edge state has gone, so the dopant's own states may lie in the gap beyond it. Where the dopant splits degenerate states, an edge or valley is the mean of those that fold onto one k-point of the cell. Changes are from the same cell with no dopant, and an edge's own shift is against the mean potential at the cores of the host's atoms beyond the dopant's neighbours. A share on an atom is that of the weight within all the atoms' spheres. Carriers count as free where over half of their orbital (or 35%, if that gives a whole number of them) lies on the host's few states nearest the edge, or nearly all on its nearest dozen, and the edge itself holds some. Two filled orbitals that share one such state evenly count as one. The plane waves reach 430 eV, with the PAW files Ge_d_GW, Mo_sv and O_GW. The array folds host states near the conduction edge onto each other, and the dopant's self-consistent potential mixes them. The scattering potential is the root-mean-square matrix element between those that first become nearly level, about 1.07 eV from the edge and 0.62 Å⁻¹ apart, times the cell's volume. Where a second band is nearly level at the same wavevector, the mean includes the element with it too, which may be zero by symmetry. In the Born approximation the rate of scattering between them goes as its square. It isn't a mobility, and says nothing of scattering between other states. It's left out where the dopant mixes them strongly with further levels. Levels are from the doped cell's valence edge, and their ranges are over the k-points that were run. The dopant's own are the states with over a quarter of their weight on it, within the energies that were looked at.", "known_error": "Which of a dopant's carriers are bound, and its own levels, weren't checked against measurements, and one dopant in a cell can't be a mixture of charge states. Mo on 6.25% of In₂O₃'s In sites has no free electrons here in HSE06, though measured Mo-doped films have 2 to 5×10²⁰ cm⁻³. In our tests on F in ZnO and Al in Si, a cutoff of 620 eV with finer grids moved the meta-GGAs' change of gap, Fermi level and mass by at most 1%. For Al in 54 atoms of Si, a finer k-mesh moved HSE06's by 3%, 1% and under 1%. The array's shape matters. For 147 dopants in two shapes of cell, scaled to one concentration, r²SCAN's change of gap differed by a median of 0.012 eV (28% of it), and for one in ten by over 0.04 eV, or more than its own size. ", "r²SCAN, a meta-GGA": {"k_mesh": "3×3×3, through Γ", "spin": "It was started with a moment, and the array's moments are all parallel. An edge's level is the two spins' mean.", "outcome": "It gives no free carriers.", "moment_bohr_magnetons": {"cell": 2.0, "in_the_dopant's_sphere": 1.66, "in_its_neighbours'": 0.05}, "undoped_gap_eV": 2.453, "gap_change_eV": 0.106, "conduction_edge": {"shift_eV": 0.096, "weight_kept_percent": 97, "on_the_dopant_percent": 0.3, "minority_spin_over_majority_eV": 0.007}, "valence_edge": {"shift_eV": -0.01, "weight_kept_percent": 100, "on_the_dopant_percent": 0.0, "minority_spin_over_majority_eV": 0.005}, "gap_between_the_cell's_filled_and_empty_bands_at_the_k_points_run_eV": 0.552, "scattering_potential_for_electrons_eV_ang3": 38.0, "impurity_bands_in_the_gap": [{"spin": "majority", "mean_eV": 0.98, "range_eV": [0.97, 0.98], "filled_percent": 100, "on_the_dopant_percent": 79, "on_its_neighbours_percent": 7, "can_hold_electrons": 1}, {"spin": "majority", "mean_eV": 2.0, "range_eV": [1.99, 2.0], "filled_percent": 100, "on_the_dopant_percent": 70, "on_its_neighbours_percent": 21, "can_hold_electrons": 1}], "dopant's_own_levels": [{"shell": "d", "lies": "in the gap", "spin": "majority", "mean_eV": 0.98, "range_eV": [0.97, 0.98], "filled_percent": 100, "on_the_dopant_percent": 79}, {"shell": "d", "lies": "in the gap", "spin": "majority", "mean_eV": 2.0, "range_eV": [2.0, 2.0], "filled_percent": 100, "on_the_dopant_percent": 70}, {"shell": "d", "lies": "in the conduction band", "spin": "majority", "mean_eV": 2.77, "range_eV": [2.77, 2.77], "filled_percent": 0, "on_the_dopant_percent": 76}, {"shell": "d", "lies": "in the conduction band", "spin": "minority", "mean_eV": 3.57, "range_eV": [3.44, 3.67], "filled_percent": 0, "on_the_dopant_percent": 78}, {"shell": "d", "lies": "in the conduction band", "spin": "minority", "mean_eV": 4.16, "range_eV": [4.05, 4.27], "filled_percent": 0, "on_the_dopant_percent": 61}], "energies_looked_at_eV": [-1.1, 6.1], "notes": ["The cell's own gap is narrower than that between these edges, since other states lie between them."]}, "TASK, a meta-GGA made for band gaps": {"k_mesh": "3×3×3, through Γ", "spin": "It was started with a moment, and the array's moments are all parallel. An edge's level is the two spins' mean.", "outcome": "It gives no free carriers.", "moment_bohr_magnetons": {"cell": 2.0, "in_the_dopant's_sphere": 1.78, "in_its_neighbours'": -0.07}, "undoped_gap_eV": 3.378, "gap_change_eV": 0.106, "conduction_edge": {"shift_eV": 0.095, "weight_kept_percent": 97, "on_the_dopant_percent": 0.3, "minority_spin_over_majority_eV": 0.012}, "valence_edge": {"shift_eV": -0.01, "weight_kept_percent": 100, "on_the_dopant_percent": 0.0, "minority_spin_over_majority_eV": 0.002}, "gap_between_the_cell's_filled_and_empty_bands_at_the_k_points_run_eV": 0.571, "scattering_potential_for_electrons_eV_ang3": 35.0, "impurity_bands_in_the_gap": [{"spin": "majority", "mean_eV": 1.21, "range_eV": [1.21, 1.22], "filled_percent": 100, "on_the_dopant_percent": 80, "on_its_neighbours_percent": 7, "can_hold_electrons": 1}, {"spin": "majority", "mean_eV": 2.25, "range_eV": [2.25, 2.26], "filled_percent": 100, "on_the_dopant_percent": 71, "on_its_neighbours_percent": 21, "can_hold_electrons": 1}, {"spin": "majority", "mean_eV": 2.83, "range_eV": [2.83, 2.83], "filled_percent": 0, "on_the_dopant_percent": 76, "on_its_neighbours_percent": 21, "can_hold_electrons": 1}], "dopant's_own_levels": [{"shell": "d", "lies": "in the gap", "spin": "majority", "mean_eV": 1.21, "range_eV": [1.21, 1.22], "filled_percent": 100, "on_the_dopant_percent": 80}, {"shell": "d", "lies": "in the gap", "spin": "majority", "mean_eV": 2.25, "range_eV": [2.25, 2.26], "filled_percent": 100, "on_the_dopant_percent": 71}, {"shell": "d", "lies": "in the gap", "spin": "majority", "mean_eV": 2.83, "range_eV": [2.83, 2.83], "filled_percent": 0, "on_the_dopant_percent": 76}, {"shell": "d", "lies": "in the conduction band", "spin": "minority", "mean_eV": 4.29, "range_eV": [4.15, 4.4], "filled_percent": 0, "on_the_dopant_percent": 80}, {"shell": "d", "lies": "in the conduction band", "spin": "minority", "mean_eV": 4.74, "range_eV": [4.72, 4.75], "filled_percent": 0, "on_the_dopant_percent": 68}], "energies_looked_at_eV": [-1.2, 7.0], "notes": ["The cell's own gap is narrower than that between these edges, since other states lie between them."]}, "LAK, a meta-GGA made for gaps and bonding": {"k_mesh": "3×3×3, through Γ", "spin": "It was started with a moment, and the array's moments are all parallel. An edge's level is the two spins' mean.", "outcome": "It gives no free carriers.", "moment_bohr_magnetons": {"cell": 2.0, "in_the_dopant's_sphere": 1.69, "in_its_neighbours'": 0.05}, "undoped_gap_eV": 2.869, "gap_change_eV": 0.107, "conduction_edge": {"shift_eV": 0.097, "weight_kept_percent": 97, "on_the_dopant_percent": 0.3, "minority_spin_over_majority_eV": 0.007}, "valence_edge": {"shift_eV": -0.01, "weight_kept_percent": 100, "on_the_dopant_percent": 0.1, "minority_spin_over_majority_eV": 0.005}, "gap_between_the_cell's_filled_and_empty_bands_at_the_k_points_run_eV": 0.895, "scattering_potential_for_electrons_eV_ang3": 35.0, "impurity_bands_in_the_gap": [{"spin": "majority", "mean_eV": 0.89, "range_eV": [0.89, 0.9], "filled_percent": 100, "on_the_dopant_percent": 80, "on_its_neighbours_percent": 7, "can_hold_electrons": 1}, {"spin": "majority", "mean_eV": 1.92, "range_eV": [1.92, 1.93], "filled_percent": 100, "on_the_dopant_percent": 70, "on_its_neighbours_percent": 21, "can_hold_electrons": 1}, {"spin": "majority", "mean_eV": 2.83, "range_eV": [2.82, 2.83], "filled_percent": 0, "on_the_dopant_percent": 77, "on_its_neighbours_percent": 19, "can_hold_electrons": 1}], "dopant's_own_levels": [{"shell": "d", "lies": "in the gap", "spin": "majority", "mean_eV": 0.89, "range_eV": [0.89, 0.9], "filled_percent": 100, "on_the_dopant_percent": 80}, {"shell": "d", "lies": "in the gap", "spin": "majority", "mean_eV": 1.92, "range_eV": [1.92, 1.93], "filled_percent": 100, "on_the_dopant_percent": 70}, {"shell": "d", "lies": "in the gap", "spin": "majority", "mean_eV": 2.83, "range_eV": [2.82, 2.83], "filled_percent": 0, "on_the_dopant_percent": 77}, {"shell": "d", "lies": "in the conduction band", "spin": "minority", "mean_eV": 3.83, "range_eV": [3.71, 3.9], "filled_percent": 0, "on_the_dopant_percent": 79}, {"shell": "d", "lies": "in the conduction band", "spin": "minority", "mean_eV": 4.43, "range_eV": [4.38, 4.48], "filled_percent": 0, "on_the_dopant_percent": 64}], "energies_looked_at_eV": [-1.1, 6.5], "notes": ["The cell's own gap is narrower than that between these edges, since other states lie between them."]}, "no_result": {"HSE06": "It wasn't run in this cell."}, "agreement": "The methods agree on the number of free carriers. At the undoped lattice the gap widens in r²SCAN, TASK and LAK."}, "run_times": ["PBEsol relaxation of a doped cell in VASP, 12 runs (48 to 72 atoms): 290 to 1,901 s each on 8 vCPUs (AMD EPYC, Intel Xeon).", "r²SCAN relaxation of a doped cell in VASP, 10 runs (48 to 144 atoms): 764 to 11,981 s each on 32 vCPUs (AMD EPYC, Intel Xeon).", "r²SCAN bands of the doped cell in VASP (144 atoms): 2,941 s on 32 vCPUs (AMD EPYC).", "r²SCAN bands of the undoped cell in VASP (144 atoms): 1,900 s on 32 vCPUs (Intel Xeon).", "TASK bands of the doped cell in VASP (144 atoms): 6,971 s on 32 vCPUs (AMD EPYC).", "TASK bands of the undoped cell in VASP (144 atoms): 1,331 s on 32 vCPUs (Intel Xeon).", "LAK bands of the doped cell in VASP (144 atoms): 5,374 s on 32 vCPUs (AMD EPYC).", "LAK bands of the undoped cell in VASP (144 atoms): 2,506 s on 32 vCPUs (AMD EPYC).", "r²SCAN stress of the doped cell in VASP (144 atoms): 4,970 s on 32 vCPUs (Intel Xeon).", "r²SCAN stress of the undoped cell in VASP (144 atoms): 1,690 s on 32 vCPUs (Intel Xeon)."]}